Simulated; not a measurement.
{"formula": "Pd4Ag3Sb", "space_group": "I4/mmm", "property": "Mössbauer parameters", "of": {"nucleus": "121Sb"}, "method": {"name": "r²SCAN", "program": "dft", "known_error": "In our tests its isomer shifts missed 16 measured ones by 0.5 mm/s on average, and its quadrupole couplings missed 83 measured ones of various elements, three of them Sb's, by 10% in the median."}, "notes": ["The parameters are for atoms at rest. Velocities are for the γ ray of 37.13 keV. The coupling is eQVzz, for the ground level's tabulated quadrupole moment Q of −543 mb (Stone, IAEA, INDC(NDS)-0833, 2021).", "The isomer shift is against InSb, from the density at the nucleus by a straight line that is fitted to the measured shifts of 16 sites. In our tests that line put InSb itself at +0.47 mm/s, and not at zero. How well it ranks similar crystals hasn't been tested.", "Spin–orbit coupling is left out, which can move the gradients at and beside Sb. In our tests it moved some heavy elements' by next to nothing, and Bi's in Bi₂Se₃ by over half."], "values": {"sites": {"Sb": {"isomer_shift_mm_per_s": 1.28, "quadrupole_coupling_mm_per_s": -2.13, "Vzz_1e21_V_per_m2": 4.87, "asymmetry": 0, "Vzz_axis": "along c (towards a neighbouring Ag)"}}}, "structure": {"cell": {"a": 4.683, "c": 12.024}, "sites": [["Pd", "8g", 0, 0.5, 0.1216], ["Ag", "2a", 0, 0, 0], ["Ag", "4e", 0, 0, 0.2468], ["Sb", "2b", 0, 0, 0.5]], "relaxed_in": "r²SCAN", "starting_structure": "a calculated one from the Alexandria database"}, "ground_state": {"method": "r²SCAN", "program": "dft", "energy_above_hull_meV_per_atom": 35, "magnetic_order": "none"}, "notes_on_the_results": {"notes": ["By Löwdin's projections, Sb's valence shell holds 1.59 s and 3.38 p electrons, of which the p orbital along the axis of Vzz holds 1.10 electrons, and the two across it 1.14 each on average. These counts move charge from anions to cations, so they compare only between sites with like neighbours, and to about 0.03 electron. In our tests an imbalance of under 0.2 electron followed the gradient poorly. In a few test crystals an s electron was worth about −19 mm/s of shift, and a p electron +1."]}, "run_times": {"this_property": ["r²SCAN single point with electric field gradients (8 atoms, 3,087 k-points): 11 s on 16 vCPUs (AMD EPYC).", "r²SCAN single point with electric field gradients (8 atoms, 1,600 k-points): 24 s on 4 vCPUs (AMD EPYC).", "r²SCAN single point (8 atoms, 864 k-points): 23 s on 4 vCPUs (AMD EPYC).", "Together these used 6.1 vCPU-minutes."]}}